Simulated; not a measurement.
{"material": "amorphous SiO₂/largely crystalline HfO₂ with an oxide layer of 75% P and 25% Dy", "family": "dipole layers between amorphous silica and largely crystalline hafnia", "design": {"dopant": "Dy", "codopant": "P", "share": 75}, "added_cations_1e14_per_cm2": {"Dy": 1.81, "P": 5.44}, "method": "Learned potentials made this structure. NEP89 quenched the two films, and PET-MAD relaxed them, and then, with every mass set to 25 u, melted the middle of the stack at 5000 K, held it at 3200 K for 4.5 ps, cooled it to 1400 K in 9 ps and then to 100 K, and relaxed it. r²SCAN in our DFT code at 500 eV (PAW, Γ point, dipole correction) then relaxed it for up to 12 steps, towards 0.12 eV/Å. Atoms tagged 0 stayed where the potentials put them, and those tagged 2 moved as one body. The undoped stacks' and crystalline oxides' values were calculated beforehand in our DFT code, with the same PAW files. A threshold shift is the vacuum step of a blank, which is the same stack with a layer of HfO₂, less this stack's. The learned potential is poor for open 4f shells, so it melted Y in place of Dy, and only the DFT relaxation tells the two apart. There Dy is trivalent, with its 4f electrons held in the core, so their levels are left out of the gap. In trials with P alone, no chain of bonds joined the silica to the hafnia in 3 of 16 cells. The shift of such a cell is that of two separate faces with the oxide between them, and not of a bonded gate stack.", "check_against_measurements": "This method missed its check: for six elements, differences between mean shifts were 0.32 V off, where 0.25 was allowed and predicting no change gives 0.44. That supports a large change's direction, and not its size. The other quantities are unchecked. Measured with Dy alone, in other stacks: about −0.25 V from a 1 nm cap, of which an unknown share reached the interface (Van Elshocht et al., Journal of Vacuum Science and Technology B 27, 209, 2009). No measured shift was compared for P.", "limits": "There is no silicon channel, gate metal or fixed charge, and the layer was put at the interface by hand. The potentials have no explicit long-range electrostatics. PET-MAD's energies favour large dipoles more than r²SCAN's do, so it probably exaggerates differences between layers. The slab's free faces can set its gap. The melt's height is fixed by an assumed volume for each oxide, which the added thickness mostly repeats.", "note": "This is one small glass. Its step scatters from glass to glass by 0.6 to 1.2 V, depending on the layer, so only the mean of many is a prediction. A state's shares are as our DFT code divides it among the atoms, and another division would give other shares.", "caution": "Some of these results are doubtful; see the notes after them.", "zero_of_the_shifts": "The blank only adds HfO₂ to HfO₂, which should shift nothing, yet its vacuum step lies 0.26 ± 0.05 V from that of the stack with no layer, for an unknown cause. So the zero of these shifts is unsure by about that much, and those from the blank were mostly more negative than the measured ones.", "threshold_shift_of_all_cells_V": {"mean": -0.463, "standard_error": 0.103, "cells": 126, "mean_from_the_stack_with_no_layer": -0.189}, "r2SCAN": {"vacuum_step_hafnia_less_silica_eV": 0.901, "slab_gap_eV": 3.241, "highest_filled_state_shares": {"Si": 0.0, "O": 0.94, "Hf": 0.06, "P": 0.0, "Dy": 0.0}, "lowest_empty_state_shares": {"Si": 0.27, "O": 0.72, "Hf": 0.0, "P": 0.0, "Dy": 0.01}, "threshold_shift_V": -2.062, "largest_force_left_eV_per_angstrom": 0.069, "dopants": {"Dy": {"effective_coordination_number": 4.04, "oxygen_bond_angstrom": 2.16, "share_of_its_oxygens_on_Si": 0.0, "share_of_its_oxygens_on_Hf": 0.38}, "P": {"effective_coordination_number": 3.88, "oxygen_bond_angstrom": 1.536, "share_of_its_oxygens_on_Si": 0.09, "share_of_its_oxygens_on_Hf": 0.55}}, "Si_O_Si_bridges": 47, "oxygens_on_one_Si": 2, "O_O_bonds": 0}, "structure_from_the_learned_potentials": {"cell_angstrom": [10.5, 10.5, 31.0], "elements": "Si Si O O Si O Si O Si Si O O O O O O Si O O Si O O Si O O O O O Si O O O O Si O O Si Si O O Si O Si Si O O Si Si O O O O O O Si O O O O O O O Si O O Si O Si Si O O Si O O O O O O Hf O Hf O O O Hf O O O O O O O Hf O O Hf O O O Hf O Hf Hf Hf Hf O Hf O Hf Hf O Hf O O O O O Hf O O Hf Hf O O Hf Hf O O O O O O O O O Hf Hf O O O Hf O Hf Hf O O O P O O O O O Dy O P Dy O P O O P O O O O O P P O", "tags": "01010000111000011101111001001111111001100001110001010110001110011110111022211112211121111122122211112122122121122121211221212111121112221121111211111111111111111111111111", "positions_angstrom": [[4.026, 0.804, 6.466], [8.039, 3.626, 12.306], [7.85, 9.579, 5.62], [7.69, 6.597, 10.28], [6.425, 9.243, 6.378], [7.815, 1.216, 8.834], [9.622, 6.257, 6.295], [5.628, 2.714, 9.113], [4.783, 7.869, 11.197], [2.781, 2.532, 10.995], [1.06, 5.645, 12.062], [0.784, 2.546, 5.775], [5.471, 4.987, 5.826], [0.204, 5.222, 5.595], [9.85, 6.064, 7.914], [5.334, 7.68, 9.673], [6.836, 1.982, 9.904], [1.891, 9.894, 9.863], [6.724, 6.075, 7.887], [6.352, 6.438, 9.382], [10.427, 4.386, 10.062], [3.602, 3.836, 10.531], [0.418, 4.166, 11.599], [9.876, 7.841, 5.948], [8.093, 5.905, 5.786], [4.465, 9.418, 11.552], [2.8, 4.302, 5.714], [1.184, 4.244, 7.788], [7.432, 6.683, 11.884], [6.107, 0.87, 10.817], [1.514, 6.327, 9.537], [2.165, 1.945, 9.63], [7.499, 2.511, 13.354], [4.724, 4.023, 9.39], [5.634, 5.158, 10.042], [3.598, 0.368, 8.0], [8.024, 10.09, 8.744], [1.885, 6.708, 11.067], [5.968, 7.321, 12.186], [4.524, 2.376, 6.31], [1.084, 0.961, 6.078], [5.212, 10.276, 5.994], [9.383, 9.387, 6.19], [8.6, 9.414, 11.646], [9.648, 3.782, 12.484], [3.736, 1.486, 11.738], [1.238, 4.073, 6.176], [2.177, 0.593, 8.788], [4.113, 4.438, 7.967], [5.624, 0.595, 13.33], [6.049, 7.687, 5.979], [3.451, 6.932, 11.345], [2.629, 0.649, 5.598], [7.856, 9.411, 10.216], [7.169, 0.942, 13.69], [6.734, 9.429, 7.98], [9.28, 9.691, 7.795], [1.032, 0.646, 7.666], [7.654, 3.053, 10.821], [1.544, 3.062, 11.87], [1.178, 8.065, 11.615], [10.432, 10.447, 5.497], [4.257, 4.004, 6.41], [8.069, 10.423, 12.772], [7.566, 5.196, 12.518], [1.102, 9.652, 11.244], [10.036, 9.921, 11.148], [0.467, 5.274, 8.808], [4.955, 0.442, 11.873], [8.584, 7.85, 12.284], [1.581, 0.134, 12.431], [6.55, 6.152, 6.293], [5.561, 9.812, 24.691], [8.027, 8.392, 23.349], [3.012, 9.935, 24.804], [0.644, 1.067, 14.693], [9.258, 5.291, 19.517], [6.743, 3.383, 21.241], [2.778, 1.282, 20.552], [0.034, 9.963, 24.847], [9.863, 1.389, 24.494], [3.342, 4.5, 19.08], [0.306, 8.282, 22.791], [6.265, 7.822, 19.083], [9.63, 4.726, 24.362], [0.187, 0.175, 19.776], [1.438, 2.561, 21.243], [1.07, 7.993, 18.574], [9.329, 2.713, 22.363], [0.186, 5.01, 22.676], [3.123, 6.593, 24.732], [8.051, 4.54, 23.178], [9.487, 1.236, 21.018], [0.627, 3.052, 24.641], [8.496, 6.418, 24.822], [6.783, 9.997, 23.121], [4.609, 0.04, 20.704], [0.773, 2.815, 17.86], [2.071, 9.974, 16.707], [2.619, 6.604, 18.833], [5.591, 1.336, 22.886], [3.913, 8.555, 20.921], [4.266, 8.275, 24.243], [1.956, 3.048, 23.115], [5.082, 8.236, 17.531], [2.779, 8.302, 22.828], [1.668, 9.998, 23.198], [1.247, 6.309, 15.255], [4.318, 1.089, 24.495], [5.98, 1.56, 20.714], [1.774, 7.045, 20.908], [9.688, 8.068, 24.399], [0.436, 6.478, 24.703], [5.396, 8.448, 22.479], [2.856, 4.84, 22.888], [9.132, 2.742, 19.738], [5.844, 1.779, 25.503], [3.115, 3.146, 17.533], [0.141, 0.708, 22.713], [8.714, 2.998, 25.203], [6.992, 6.367, 23.305], [8.591, 4.214, 21.187], [8.102, 0.908, 23.773], [4.234, 2.718, 20.9], [4.386, 4.976, 24.397], [7.971, 7.006, 19.493], [9.094, 8.344, 20.27], [7.744, 3.644, 17.362], [5.368, 5.152, 22.665], [3.542, 3.053, 24.566], [2.144, 9.844, 21.134], [7.51, 6.134, 21.302], [7.39, 0.647, 15.253], [5.615, 6.805, 24.679], [2.796, 1.184, 22.974], [1.75, 6.502, 23.134], [4.886, 4.678, 20.598], [7.603, 0.396, 21.238], [6.074, 4.331, 25.183], [2.283, 4.168, 15.978], [9.707, 4.001, 18.027], [3.868, 6.714, 17.325], [0.538, 8.583, 20.282], [6.903, 2.846, 24.264], [1.079, 5.494, 17.722], [6.301, 2.164, 18.818], [3.447, 1.535, 16.113], [3.259, 0.038, 15.957], [2.782, 1.481, 18.644], [3.617, 8.588, 18.994], [6.45, 7.386, 16.111], [6.234, 4.708, 19.029], [5.154, 3.496, 17.107], [10.438, 7.129, 13.842], [4.482, 9.684, 16.149], [7.958, 7.422, 16.111], [0.608, 0.692, 17.662], [8.988, 0.536, 17.136], [1.316, 10.453, 14.005], [2.849, 10.29, 14.396], [8.439, 8.961, 15.855], [6.369, 3.502, 18.029], [6.718, 9.92, 17.408], [4.211, 6.541, 20.512], [8.542, 6.954, 17.436], [8.615, 6.743, 14.919], [10.204, 4.483, 16.027], [7.836, 10.302, 16.518], [1.099, 5.12, 16.202], [0.588, 9.11, 14.104]]}, "structure_after_r2SCAN": {"cell_angstrom": [10.5, 10.5, 31.0], "elements": "Si Si O O Si O Si O Si Si O O O O O O Si O O Si O O Si O O O O O Si O O O O Si O O Si Si O O Si O Si Si O O Si Si O O O O O O Si O O O O O O O Si O O Si O Si Si O O Si O O O O O O Hf O Hf O O O Hf O O O O O O O Hf O O Hf O O O Hf O Hf Hf Hf Hf O Hf O Hf Hf O Hf O O O O O Hf O O Hf Hf O O Hf Hf O O O O O O O O O Hf Hf O O O Hf O Hf Hf O O O P O O O O O Dy O P Dy O P O O P O O O O O P P O", "tags": "01010000111000011101111001001111111001100001110001010110001110011110111022211112211121111122122211112122122121122121211221212111121112221121111211111111111111111111111111", "positions_angstrom": [[4.026, 0.804, 6.466], [8.06, 3.663, 12.283], [7.85, 9.579, 5.62], [7.717, 6.585, 10.274], [6.425, 9.243, 6.378], [7.815, 1.216, 8.834], [9.622, 6.257, 6.295], [5.628, 2.714, 9.113], [4.831, 7.909, 11.194], [2.807, 2.524, 11.03], [1.147, 5.631, 12.034], [0.784, 2.546, 5.775], [5.471, 4.987, 5.826], [0.204, 5.222, 5.595], [9.85, 6.064, 7.914], [5.374, 7.699, 9.665], [6.853, 2.001, 9.91], [1.896, 9.831, 9.776], [6.724, 6.075, 7.887], [6.372, 6.44, 9.392], [10.453, 4.388, 10.064], [3.58, 3.841, 10.507], [0.454, 4.171, 11.604], [9.876, 7.841, 5.948], [8.093, 5.905, 5.786], [4.515, 9.456, 11.544], [2.8, 4.302, 5.714], [1.184, 4.244, 7.788], [7.487, 6.714, 11.887], [6.158, 0.888, 10.838], [1.541, 6.32, 9.501], [2.178, 1.904, 9.678], [7.525, 2.542, 13.311], [4.726, 4.024, 9.394], [5.626, 5.169, 10.034], [3.598, 0.368, 8.0], [8.024, 10.09, 8.744], [1.935, 6.702, 11.029], [6.022, 7.364, 12.168], [4.524, 2.376, 6.31], [1.084, 0.961, 6.078], [5.212, 10.276, 5.994], [9.383, 9.387, 6.19], [8.656, 9.428, 11.631], [9.666, 3.827, 12.468], [3.831, 1.55, 11.769], [1.238, 4.073, 6.176], [2.177, 0.593, 8.788], [4.113, 4.438, 7.967], [5.716, 0.593, 13.357], [6.049, 7.687, 5.979], [3.492, 6.971, 11.309], [2.629, 0.649, 5.598], [7.893, 9.411, 10.207], [7.264, 0.97, 13.682], [6.734, 9.429, 7.98], [9.28, 9.691, 7.795], [1.032, 0.646, 7.666], [7.68, 3.095, 10.788], [1.555, 3.045, 11.883], [1.19, 8.041, 11.564], [10.432, 10.447, 5.497], [4.257, 4.004, 6.41], [8.138, 10.46, 12.733], [7.571, 5.218, 12.502], [1.143, 9.625, 11.185], [10.086, 9.945, 11.118], [0.467, 5.274, 8.808], [5.016, 0.468, 11.914], [8.646, 7.872, 12.248], [1.741, 0.108, 12.302], [6.55, 6.152, 6.293], [5.973, 9.833, 24.595], [8.439, 8.414, 23.252], [3.423, 9.957, 24.708], [0.826, 1.169, 14.482], [9.578, 5.332, 19.376], [7.169, 3.42, 21.116], [3.192, 1.295, 20.48], [0.446, 9.984, 24.751], [10.275, 1.41, 24.398], [3.669, 4.503, 19.005], [0.706, 8.306, 22.686], [6.572, 7.919, 19.035], [10.042, 4.748, 24.265], [0.519, 0.151, 19.732], [1.846, 2.572, 21.148], [1.398, 7.987, 18.535], [9.745, 2.751, 22.293], [0.568, 5.053, 22.563], [3.534, 6.614, 24.636], [8.463, 4.562, 23.081], [9.88, 1.282, 20.959], [1.038, 3.073, 24.545], [8.908, 6.44, 24.726], [7.194, 10.018, 23.025], [5.028, 0.064, 20.598], [1.106, 2.864, 17.698], [2.234, 9.999, 16.57], [2.955, 6.619, 18.789], [6.002, 1.358, 22.789], [4.329, 8.585, 20.832], [4.678, 8.296, 24.146], [2.368, 3.069, 23.019], [5.36, 8.32, 17.487], [3.191, 8.323, 22.732], [2.079, 10.02, 23.102], [1.594, 6.421, 15.202], [4.73, 1.11, 24.399], [6.392, 1.594, 20.631], [2.142, 7.034, 20.837], [10.1, 8.089, 24.303], [0.848, 6.5, 24.607], [5.812, 8.474, 22.381], [3.268, 4.861, 22.792], [9.576, 2.777, 19.642], [6.255, 1.8, 25.407], [3.381, 3.184, 17.461], [0.561, 0.738, 22.614], [9.125, 3.02, 25.107], [7.404, 6.388, 23.209], [9.018, 4.262, 21.102], [8.514, 0.93, 23.677], [4.635, 2.74, 20.82], [4.797, 4.997, 24.3], [8.277, 7.045, 19.403], [9.438, 8.333, 20.185], [8.057, 3.677, 17.247], [5.784, 5.156, 22.568], [3.954, 3.074, 24.47], [2.536, 9.861, 21.039], [7.884, 6.15, 21.196], [7.619, 0.722, 15.218], [6.026, 6.826, 24.583], [3.208, 1.205, 22.878], [2.161, 6.524, 23.038], [5.264, 4.701, 20.523], [8.006, 0.432, 21.152], [6.486, 4.353, 25.087], [2.618, 4.25, 15.866], [10.018, 4.04, 17.908], [4.204, 6.759, 17.274], [0.888, 8.581, 20.243], [7.315, 2.867, 24.167], [1.423, 5.526, 17.641], [6.663, 2.199, 18.724], [3.616, 1.562, 16.006], [3.439, 0.067, 15.851], [3.077, 1.504, 18.57], [3.919, 8.646, 18.924], [6.686, 7.491, 16.013], [6.542, 4.742, 18.902], [5.455, 3.476, 17.016], [10.682, 7.154, 13.861], [4.665, 9.722, 16.06], [8.188, 7.505, 16.029], [0.898, 0.734, 17.678], [9.27, 0.604, 17.066], [1.488, 10.503, 13.894], [3.022, 10.326, 14.279], [8.69, 9.037, 15.789], [6.681, 3.524, 17.922], [6.973, 10.007, 17.347], [4.586, 6.563, 20.416], [8.79, 7.01, 17.33], [8.818, 6.817, 14.824], [10.534, 4.6, 15.908], [8.106, 10.375, 16.47], [1.443, 5.198, 16.116], [0.747, 9.169, 14.021]]}, "notes_on_the_results": {"known_limit": "Where our DFT code holds a lanthanide's 4f shell in the core, it uses pslibrary's PAW files with an added f projector. That projector was set by agreement with VASP, so a repeat in VASP isn't wholly independent. "}, "run_times": ["melt and quench of 2 cells with the learned potential PET-MAD, 64 runs (170 atoms): 3,767 to 6,128 s each on 4 vCPUs (AMD EPYC).", "r²SCAN relaxation in our DFT code, 128 runs (170 atoms): 126 to 942 s each on 16 vCPUs (AMD EPYC, Intel Xeon).", "HSE06 single point in our DFT code, 4 runs (170 atoms): 458 to 932 s each on 16 vCPUs (AMD EPYC, Intel Xeon)."]}